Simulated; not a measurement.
{"material": "amorphous Ge₂₁As₁₈Se₆₁", "family": "infrared chalcogenide glasses", "design": {"base": "Se", "second": "As", "second_percent": 18, "third": "Ge", "third_percent": 21, "fourth": null, "fourth_percent": 0}, "nominal_atomic_percent": {"As": 18.0, "Ge": 21.0, "Se": 61.0}, "method": "One cell of this glass, which learned potentials quenched from the melt and DFT then relaxed. One cell's values scatter about the glass's. The melts were cooled under a load, which was chosen to bring six trial glasses near their measured densities. So fast a quench leaves more disorder than a real glass has, and the composition may really crystallise or unmix. VASP then calculated the cells in r²SCAN+rVV10 at one k-point, without spin. A cell counts as relaxed if no force is over 0.15 eV/Å. A learned potential proposes how the ions follow a strain or a field, and directions in which it slides are pinned. That can leave one cell's modulus a fifth too high. The moduli are Voigt's averages, an upper bound. Neighbours are counted within 0.4 Å of the sum of their covalent radii but not across four-membered rings, and their means are over the atoms. The mean bond length averages each kind of bond's median. The formation energy is from the elements' crystals and molecules, whose runs had their own cutoff and k-meshes, with no correction. The electrons' responses are plain r²SCAN's. The spectrum is of independent electrons on a finer mesh, with the empty bands raised by HSE06's shift. Tauc's line is fitted where α is 100,000 to 400,000 per cm. The index is at 1550 nm, from that spectrum alone. The index leaves out the defects' absorption, below the Tauc gap or under 0.25 eV in r²SCAN. A nearly gapless cell's index can be a fifth from the others'.", "check_against_measurements": {"summary": "Against measurements on chalcogenide films and glasses, this method's mean error, and its root-mean-square error in a change, were: density 3% low and 4% (32 cases, and 1 with no value); Young's modulus 14% low and 20% (32 cases); index 7% high and 11% (18 cases); dielectric constant κ 4% high and 24% (8 cases, and 2 with no value); Tauc gap 22% low and 29% (27 cases). Over amorphous materials of all sorts, they were 1% high and 2% for 50 bond lengths, and 1% high and 13% for 53 coordination numbers. Between like materials the Tauc gap did no better than predicting no change. There were too few cases to judge dielectric constant κ. No formation energy or thermal conductivity was compared.", "properties": {"density": {"bar": "met", "least_change_taken_as_resolved": "10%"}, "Young's modulus": {"bar": "missed, with an error in a change of 20%, against a bar of 13% and 44% for predicting no change", "least_change_taken_as_resolved": "22%"}, "refractive index": {"bar": "missed, with an error in a change of 11%, against a bar of 3.5% and 22% for predicting no change", "least_change_taken_as_resolved": "13%"}, "mean bond length": {"bar": "missed, with an error in a change of 2.7% among films, against a bar of 2% and 22% for predicting no change", "least_change_taken_as_resolved": "4%"}, "mean coordination number": {"bar": "missed, with an error in a change of 13% (15% among films), against a bar of 10% and 69% for predicting no change", "least_change_taken_as_resolved": "17%"}}, "failed": {"Tauc gap, between like materials": "an error in a change of 29%, against a bar of 9% and 24% for predicting no change"}}, "atoms_in_the_cell": {"As": 18, "Ge": 21, "Se": 61}, "density_g_per_cm3": 4.206, "youngs_modulus_gpa": 17.212, "mean_coordination": 2.62, "mean_bond_length_angstrom": 2.404, "formation_energy_ev_per_atom": -0.134, "static_dielectric_constant": 9.323, "refractive_index": 2.61, "tauc_gap_ev": 1.731, "bulk_modulus_gpa": 12.234, "shear_modulus_gpa": 6.8, "electronic_dielectric_constant": 6.74, "hse06_gap_between_levels_at_gamma_ev": 0.706, "failures": [], "structure_from_the_learned_potential": {"cubic_cell_side_angstrom": 14.425, "positions_angstrom": {"As": [[10.855, 13.331, 12.726], [2.064, 9.388, 3.115], [12.705, 1.117, 6.835], [7.385, 13.499, 3.167], [0.714, 6.159, 4.448], [5.465, 7.39, 11.653], [0.219, 12.626, 4.363], [8.782, 8.922, 0.132], [9.814, 5.734, 10.323], [7.803, 9.087, 4.024], [7.196, 12.02, 13.562], [14.089, 13.185, 13.848], [3.891, 5.806, 6.033], [12.887, 2.516, 14.233], [12.234, 13.045, 4.536], [0.22, 10.903, 2.439], [4.033, 0.734, 11.554], [13.577, 8.704, 1.285]], "Ge": [[5.529, 0.329, 4.203], [11.499, 10.641, 7.315], [10.55, 7.993, 5.994], [12.034, 6.16, 3.133], [9.632, 12.215, 9.789], [10.217, 3.508, 8.11], [7.116, 10.378, 11.697], [0.067, 0.636, 8.53], [12.562, 13.681, 1.308], [13.467, 11.842, 9.995], [3.337, 0.695, 7.032], [5.133, 1.053, 0.856], [9.742, 5.427, 0.605], [4.364, 4.597, 13.478], [6.022, 0.971, 9.303], [0.044, 9.273, 12.283], [1.06, 3.44, 7.101], [10.753, 4.525, 12.254], [1.707, 6.224, 12.353], [8.079, 1.752, 5.848], [4.857, 9.367, 5.168]], "Se": [[12.162, 6.306, 5.519], [11.231, 12.136, 2.519], [11.4, 10.974, 10.944], [9.227, 14.139, 11.167], [2.217, 2.083, 5.49], [8.464, 7.161, 5.317], [4.83, 4.167, 11.139], [5.576, 3.409, 0.666], [5.701, 8.016, 3.415], [11.418, 8.304, 2.218], [6.758, 10.217, 0.665], [9.107, 0.065, 4.495], [13.306, 3.327, 6.136], [3.414, 6.365, 10.627], [11.263, 10.082, 5.031], [6.143, 2.544, 4.796], [7.425, 0.553, 1.247], [4.411, 2.361, 8.335], [4.007, 14.096, 13.699], [13.762, 0.209, 3.301], [8.405, 3.921, 9.571], [1.87, 13.588, 8.083], [11.57, 5.347, 8.709], [4.823, 9.684, 11.498], [10.667, 8.647, 8.277], [12.384, 2.782, 11.912], [0.412, 1.084, 14.075], [11.543, 6.241, 13.739], [1.383, 12.059, 0.691], [7.981, 0.672, 8.048], [8.018, 6.928, 1.256], [11.285, 1.514, 8.737], [9.564, 11.967, 14.132], [8.426, 8.438, 12.215], [4.088, 8.038, 6.985], [1.876, 5.65, 7.396], [4.84, 13.55, 6.125], [11.097, 0.951, 0.482], [0.939, 11.219, 11.287], [0.426, 8.58, 4.668], [13.374, 14.15, 10.429], [6.189, 1.967, 11.587], [10.544, 4.401, 2.582], [3.262, 10.974, 4.449], [8.904, 3.755, 13.573], [12.68, 9.853, 13.803], [10.349, 12.69, 7.601], [4.917, 6.863, 13.944], [6.826, 10.578, 5.689], [13.804, 11.006, 7.8], [9.578, 3.587, 5.839], [13.988, 7.997, 10.336], [2.025, 4.363, 13.765], [0.883, 2.692, 9.332], [3.732, 0.468, 2.681], [2.998, 5.967, 3.773], [14.064, 5.842, 11.281], [1.776, 8.283, 13.544], [14.186, 5.634, 2.265], [7.704, 10.921, 9.45], [5.086, 13.413, 10.225]]}}, "structure_relaxed_by_dft": {"cubic_cell_side_angstrom": 14.48, "positions_angstrom": {"As": [[10.445, 14.218, 13.067], [1.904, 9.301, 2.961], [12.844, 1.132, 6.994], [7.307, 13.539, 3.156], [0.683, 6.125, 4.514], [5.551, 7.493, 11.727], [0.051, 12.706, 5.033], [8.912, 9.095, 0.039], [9.85, 5.628, 10.465], [7.834, 9.035, 3.912], [7.308, 12.163, 13.553], [13.895, 13.182, 13.933], [3.862, 5.898, 6.073], [13.208, 2.571, 14.439], [12.319, 13.478, 4.745], [0.014, 10.837, 2.386], [4.092, 0.723, 11.574], [13.671, 8.734, 1.133]], "Ge": [[5.471, 0.347, 4.206], [11.585, 10.623, 7.221], [10.611, 7.988, 5.948], [12.08, 6.185, 3.112], [9.749, 12.281, 9.75], [10.261, 3.419, 8.157], [7.234, 10.526, 11.636], [0.117, 0.608, 8.72], [12.727, 13.797, 1.538], [13.448, 11.808, 9.966], [3.355, 0.656, 7.139], [5.122, 1.069, 0.841], [9.789, 5.548, 0.569], [4.411, 4.662, 13.505], [6.147, 0.956, 9.351], [14.477, 9.306, 12.221], [1.078, 3.454, 7.301], [10.835, 4.397, 12.362], [1.736, 6.269, 12.352], [8.068, 1.708, 5.864], [4.813, 9.381, 4.992]], "Se": [[12.159, 6.226, 5.511], [11.251, 12.376, 2.645], [11.444, 10.863, 10.816], [9.111, 14.14, 11.162], [2.157, 2.059, 5.671], [8.501, 7.174, 5.267], [4.86, 4.232, 11.174], [5.635, 3.404, 0.588], [5.727, 7.898, 3.381], [11.517, 8.299, 2.14], [6.853, 10.294, 0.542], [9.061, 0.04, 4.452], [13.382, 3.389, 6.35], [3.511, 6.429, 10.669], [11.354, 10.007, 4.944], [6.111, 2.535, 4.863], [7.407, 0.564, 1.247], [4.516, 2.325, 8.373], [3.966, 14.186, 13.754], [14.141, 0.065, 3.509], [8.452, 3.834, 9.638], [1.983, 13.656, 8.381], [11.516, 5.348, 8.732], [4.918, 9.777, 11.561], [10.742, 8.654, 8.225], [12.339, 2.57, 12.135], [0.458, 0.928, 14.107], [11.641, 6.215, 13.735], [1.199, 11.917, 0.566], [8.066, 0.602, 8.045], [8.091, 7.102, 1.15], [11.379, 1.49, 8.897], [9.614, 12.197, 14.145], [8.538, 8.573, 12.174], [3.91, 8.192, 6.866], [1.879, 5.693, 7.484], [4.747, 13.551, 6.073], [11.559, 1.369, 1.218], [0.915, 11.232, 11.212], [0.373, 8.525, 4.646], [13.326, 14.125, 10.485], [6.23, 1.969, 11.631], [10.46, 4.542, 2.598], [3.215, 10.924, 4.159], [8.891, 3.85, 13.649], [12.688, 9.87, 13.713], [10.449, 12.66, 7.46], [4.939, 6.927, 14.011], [6.78, 10.592, 5.517], [13.891, 10.952, 7.783], [9.62, 3.512, 5.873], [14.112, 7.98, 10.256], [2.065, 4.42, 13.782], [0.961, 2.674, 9.524], [3.688, 0.559, 2.661], [2.969, 5.948, 3.801], [14.185, 5.843, 11.222], [1.782, 8.354, 13.47], [14.221, 5.475, 2.364], [7.773, 10.951, 9.366], [5.236, 13.452, 10.274]]}}, "run_times": ["melt and quench on a learned NEP in LAMMPS, and an anneal on PET-MAD-S 1.6, 6 runs (100 atoms): 1,064 to 1,714 s each on 4 vCPUs (AMD EPYC).", "r²SCAN+rVV10 relaxation in VASP, 6 runs (100 atoms): 919 to 4,750 s each on 16 vCPUs (AMD EPYC).", "r²SCAN response to a field in VASP, 4 runs (100 atoms): 2,030 to 3,486 s each on 16 vCPUs (AMD EPYC).", "r²SCAN+rVV10 force constants in VASP, 4 runs (100 atoms): 647 to 724 s each on 16 vCPUs (AMD EPYC).", "r²SCAN+rVV10 elastic constants in VASP, 6 runs (100 atoms): 1,116 to 1,646 s each on 16 vCPUs (AMD EPYC).", "HSE06 levels in VASP, 4 runs (100 atoms): 194 to 288 s each on 16 vCPUs (AMD EPYC).", "r²SCAN optical spectrum in VASP, 4 runs (100 atoms): 437 to 539 s each on 16 vCPUs (AMD EPYC)."]}